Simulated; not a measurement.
{"title": "Infrared bands before and after a step. SnH₄(g) → SnH₃* + H*, at an adatom and the nearest rest atom (bare Si and bare Si) on Si(111)-2×2 with adatoms", "sort": "dissociative adsorption", "process": "epitaxy on Si from the vapour, or its doping, pretreatment or contamination", "equation": "SnH₄(g) → SnH₃* + H*", "surface": "Si(111)-2×2 with adatoms: one adatom over a second-layer atom (the T4 site) and one rest atom in each 2×2 unit, as a model of the clean face's larger reconstruction. It is clean. The site is an adatom and the nearest rest atom (Si and Si), which are bare. In the equation, * marks a group on the surface.", "molecules": ["stannane"], "series": [{"series": "dissociative adsorption, as the reaction changes (crystal: Si; face: (111)-2×2 with adatoms; cover of the other sites: none; at an adatom and the nearest rest atom (bare Si and bare Si))", "what_changes": "the reaction", "here": "SnH₄(g) → SnH₃* + H*"}, {"series": "dissociative adsorption, as the face changes (reaction: SnH₄(g) → SnH₃* + H*; crystal: Si; cover of the other sites: none)", "what_changes": "the face", "here": "(111)-2×2 with adatoms, at an adatom and the nearest rest atom (bare Si and bare Si)"}, {"series": "dissociative adsorption, as the crystal changes (reaction: SnH₄(g) → SnH₃* + H*; face: (111)-2×2 with adatoms; cover of the other sites: none; site: an adatom and the nearest rest atom)", "what_changes": "the crystal", "here": "Si, at an adatom and the nearest rest atom (bare Si and bare Si)"}], "method": {"structures": "The slab has 8 atomic layers, and was built at the bulk's r²SCAN+rVV10 lattice constants. Its lowest two layers are held, as is the underside's ending of H. The top's reconstruction and cover were chosen, and weren't tested against others. A learned potential (or in a few steps a rule) proposed the step's product, and r²SCAN+rVV10 in our DFT code relaxed it and the surface before the step. Lower forms may exist. The periodic cell is 13.31 by 13.31 Å at 60°, with about 10 Å of vacuum along z. For this record each method relaxed all but the 36 held atoms again, in that same cell, by our quasi-Newton optimiser on VASP's forces, to 0.015 eV/Å unless a doubt says otherwise.", "dft": "Plane-wave PAW DFT in VASP 6.6.1, with a cutoff of 520 eV, a 2×2 mesh of k-points shifted from Γ by 0.5 and 0.5 of a step, Gaussian smearing of 0.02 eV, a dipole correction, and no spin unless a note says so. A value is r²SCAN+rVV10's unless it names another method.", "vibrations": "Each method's force constants are from central differences of its forces, at ±0.03 Å, or ±0.015 Å for an H on C, N, O, F or another H. Only the atoms whose positions are listed move: the added and the reacting groups, some other groups whose bond to H the step stretches, shortens or turns, and some of the atoms that hold them. The others are held in place, and atoms that a translation of the slab relates share their constants.", "bands": "A band gathers nearby modes with one assignment, and gives their summed intensity and their mean wavenumber, weighted by the intensities of r²SCAN+rVV10's modes. Another method's modes, and those with every moving H replaced by D, are matched by overlap, and left out where that is poor. Modes under 300 cm⁻¹ aren't given, nor the slab's own, nor most that are dark because like groups move out of phase. A band's coupling is the kinetic energy that the held neighbours would have as free masses, as a share of its own. It's stated from 4%, where the band is less sure, and the band is left out from 8%, or from 30% for a ligand's own motion. Some that are given still lie among the slab's own phonons, and would mix with them.", "assignments": "Our code makes the assignments, by each bond's share of the potential energy and the bends' kinetic energies. Shares are rough for bends, and for bonds in a ring or a bridge, so a name with a share under half is unsure too. “On” lists a group's bonded neighbours, and a dash says nothing of a bond's order. Symmetric and antisymmetric compare a bridge's bonds to like atoms, and otherwise the like bonds of the atom that is named first. A force constant is the Cartesian one between the bond's two atoms, along the bond, and not a valence one.", "intensities": "An intensity is the usual double-harmonic one, per mole of cells, for only the named directions of the field. The normal one is from the slope of the whole cell's dipole, so it includes the slab's screening, and is that for a field in the vacuum. That slope is found from the forces in fields of ±0.1 V/Å. The in-plane one sums both directions, from PBEsol's Born charges by perturbation theory, with no dipole correction. These are rough on so few k-points, and what their sum misses zero by is taken off the slab's own heavy atoms. ", "anharmonicity": "“With anharmonicity” is an estimate for stretches of H, which takes each bond as a Morse oscillator whose exponent is from DFT's forces at ±0.06 Å, with one exponent for all of a carbon's H. It's rough for hydrogen-bonded groups."}, "known_errors": ["Against 31 measured bands of groups on semiconductors, r²SCAN+rVV10's wavenumbers (with anharmonicity for stretches of H, and otherwise harmonic) are a median 0.6% off, or 12 cm⁻¹, with 12 too high. 30 are within 6%, and the worst is 7% off. Of 23 differences of 20 cm⁻¹ or more between like bands, 23 have the right sign, and their median error is 30%. That passed our marks, which were a median of 2.5%, nine in ten within 6%, four signs in five, and differences to 50%.", "Intensities weren't checked on surfaces. In 21 measured bands of 8 small gases, r²SCAN+rVV10's are a median 18% off, and lie between 0.7 and 1.6 times the measured ones, which are themselves unsure by 10 to 20%.", "On 10 structures, letting one more shell of atoms move moved the bands above 1200 cm⁻¹ by a median of under 0.1% (at most 0.9%), and moved or split the lower ones by a median 0.7% (at most 7.4%). The former's intensities of over 10 km/mol changed by a median of under 1% (at most 87%).", "On 10 structures, a cutoff of 800 eV with finer grids (or on a metal a finer k-mesh and semicore shells) moved the bands above 1200 cm⁻¹ by a median 0.4% (at most 0.9%), and moved or split the lower ones by a median 0.2% (at most 2.1%). The former's intensities of over 10 km/mol changed by a median 3% (at most 25%).", "Wavenumbers are unscaled, and are for this one structure at rest, with its periodic images moving in phase. Overtones, Fermi resonances, line widths, temperature, other conformers and sites, and coupling to groups that are held are all left out."], "after_the_step": {"moving_atoms": "SnSi₂H₄", "modes_given": "9 of 21", "bands": [{"assignment": "Si–H stretch of SiH on four Si", "at": "Si110", "modes": 1, "harmonic_per_cm": {"r²SCAN+rVV10": 2119, "rev-vdW-DF2": 2042, "PBEsol": 2050}, "with_anharmonicity_per_cm": 2035, "harmonic_with_D_per_cm": 1525, "normal_intensity_km_per_mol": {"r²SCAN+rVV10": 49, "rev-vdW-DF2": 48, "PBEsol": 42}, "in_plane_intensity_km_per_mol": {"PBEsol": 0.7}, "bond_Å": {"r²SCAN+rVV10": 1.497, "rev-vdW-DF2": 1.511, "PBEsol": 1.513}, "force_constant_eV_per_Å2": 15.9}, {"assignment": "antisymmetric Sn–H stretch of SnH₃ on Si", "at": "Sn112", "modes": 2, "harmonic_per_cm": {"r²SCAN+rVV10": 1905, "rev-vdW-DF2": 1831, "PBEsol": 1864}, "with_anharmonicity_per_cm": 1840, "harmonic_with_D_per_cm": 1354, "normal_intensity_km_per_mol": {"r²SCAN+rVV10": 0.0, "rev-vdW-DF2": 0.1, "PBEsol": 0.1}, "in_plane_intensity_km_per_mol": {"PBEsol": 510}, "bond_Å": {"r²SCAN+rVV10": 1.713, "rev-vdW-DF2": 1.727, "PBEsol": 1.717}, "force_constant_eV_per_Å2": 12.5}, {"assignment": "symmetric Sn–H stretch of SnH₃ on Si", "at": "Sn112", "modes": 1, "harmonic_per_cm": {"r²SCAN+rVV10": 1893, "rev-vdW-DF2": 1813, "PBEsol": 1848}, "with_anharmonicity_per_cm": 1828, "harmonic_with_D_per_cm": 1341, "normal_intensity_km_per_mol": {"r²SCAN+rVV10": 41, "rev-vdW-DF2": 40, "PBEsol": 35}, "in_plane_intensity_km_per_mol": {"PBEsol": 0.3}, "bond_Å": {"r²SCAN+rVV10": 1.713, "rev-vdW-DF2": 1.727, "PBEsol": 1.717}, "force_constant_eV_per_Å2": 12.5}, {"assignment": "antisymmetric deformation of SnH₃ on Si", "at": "Sn112", "modes": 2, "harmonic_per_cm": {"r²SCAN+rVV10": 711, "rev-vdW-DF2": 682, "PBEsol": 682}, "harmonic_with_D_per_cm": 505, "normal_intensity_km_per_mol": {"r²SCAN+rVV10": 0.0, "rev-vdW-DF2": 0.0, "PBEsol": 0.0}, "in_plane_intensity_km_per_mol": {"PBEsol": 140}}, {"assignment": "umbrella of SnH₃ on Si", "at": "Sn112", "modes": 1, "harmonic_per_cm": {"r²SCAN+rVV10": 651, "rev-vdW-DF2": 623, "PBEsol": 618}, "harmonic_with_D_per_cm": 464, "normal_intensity_km_per_mol": {"r²SCAN+rVV10": 110, "rev-vdW-DF2": 100, "PBEsol": 91}, "in_plane_intensity_km_per_mol": {"PBEsol": 0.4}}, {"assignment": "bend of SiH on four Si", "at": "Si110", "modes": 2, "harmonic_per_cm": {"r²SCAN+rVV10": 574, "rev-vdW-DF2": 542, "PBEsol": 541}, "range_per_cm": [571, 577], "harmonic_with_D_per_cm": 421, "normal_intensity_km_per_mol": {"r²SCAN+rVV10": 0.0, "rev-vdW-DF2": 0.0, "PBEsol": 0.0}, "in_plane_intensity_km_per_mol": {"PBEsol": 630}}], "agreement": "rev-vdW-DF2's wavenumbers lie a mean 4.3% below r²SCAN+rVV10's, and it agrees on the order of 3 of 3 pairs of bands 20 to 200 cm⁻¹ apart. PBEsol's wavenumbers lie a mean 3.8% below r²SCAN+rVV10's, and it agrees on the order of 3 of 3 pairs of bands 20 to 200 cm⁻¹ apart.", "positions_Å": "Si3 5.55 1.92 16.51; Si110 9.98 1.92 17.81; Sn112 5.57 1.93 19.08; H113 9.96 1.92 19.31; H114 6.46 0.59 19.66; H115 6.30 3.36 19.66; H116 3.97 1.84 19.69"}, "difference_spectrum": {"about": "r²SCAN+rVV10's harmonic spectrum of the moving groups alone, after the step less before, for a field along the normal, with Gaussian lines 20 cm⁻¹ wide at half height. These are its largest peaks above 950 cm⁻¹ that come from the bands given, each as the km/mol of one line of the same height. A band that only shifts makes a loss beside a gain, though one of the two can be too low or too weak to be listed. Gases aren't included. Nor are any groups that were held, whose intensities can change by as much or more, as an adsorbate screens or turns them.", "peaks": [{"per_cm": 2119, "gain": 49, "mostly": "Si–H stretch of SiH on four Si"}, {"per_cm": 1893, "gain": 41, "mostly": "symmetric Sn–H stretch of SnH₃ on Si"}]}, "notes": ["No bands were calculated before the step, where the reacting site has only bare atoms."], "run_times": ["r²SCAN+rVV10 relaxation in VASP, after a rough warm-up in PBEsol (116 atoms): 691 s on 32 vCPUs (AMD EPYC).", "r²SCAN+rVV10 force constants and dipole derivatives by finite differences in VASP, after a rough warm-up in PBEsol, 2 runs (116 atoms): 5,569 to 7,595 s each on 32 vCPUs (AMD EPYC).", "r²SCAN+rVV10 forces in two fields along the normal in VASP, after a rough warm-up in PBEsol (116 atoms): 953 s on 32 vCPUs (AMD EPYC).", "rev-vdW-DF2 relaxation in VASP, after a rough warm-up in PBEsol (116 atoms): 1,443 s on 16 vCPUs (Intel Xeon).", "rev-vdW-DF2 force constants and dipole derivatives by finite differences in VASP, after a rough warm-up in PBEsol (116 atoms): 14,715 s on 16 vCPUs (AMD EPYC).", "rev-vdW-DF2 forces in two fields along the normal in VASP, after a rough warm-up in PBEsol (116 atoms): 1,025 s on 16 vCPUs (AMD EPYC).", "PBEsol relaxation in VASP, after a rough warm-up in PBEsol (116 atoms): 507 s on 16 vCPUs (AMD EPYC).", "PBEsol force constants and dipole derivatives by finite differences in VASP, after a rough warm-up in PBEsol (116 atoms): 4,364 s on 16 vCPUs (AMD EPYC).", "PBEsol Born charges by perturbation theory in VASP, after a rough warm-up in PBEsol (116 atoms): 3,822 s on 16 vCPUs (AMD EPYC).", "PBEsol forces in two fields along the normal in VASP, after a rough warm-up in PBEsol (116 atoms): 855 s on 16 vCPUs (AMD EPYC)."]}